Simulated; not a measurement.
{"formula": "Ba2Bi2Se5", "space_group": "P-3m1", "property": "band gap under pressure", "method": {"name": "r²SCAN+rVV10, from cells of slightly less and more volume with the shape and atoms relaxed, at 0 K", "program": "dft", "known_error": "In our tests of r²SCAN on nine mostly stiff crystals without moments, the gap's dE/d ln V was on average 1.0 eV from the measured one and its dE/dP 7 meV per GPa, though a soft crystal's error per GPa can be many times that."}, "notes": ["Its molecules, chains or layers are only weakly bound to one another, so the modulus, and any slope per GPa, is rough.", "The remaining notes are on the crystal's structure and ground state.", "The ground state's two gaps alone don't show whether spin–orbit coupling has inverted the bands.", "Without spin–orbit coupling, the gap in r²SCAN+rVV10 of a compound of Pb, Bi or Po can be far wider than the real one, as it is in PbTe and Bi₂Te₃.", "With spin–orbit coupling a gap in r²SCAN+rVV10 is usually too narrow, unless the bands are inverted, so it needn't be nearer the real one than the gap without."], "caution": "Some of these results are doubtful; see the notes after them.", "values": {"gap_slope_with_pressure_meV_per_GPa": null, "gap_slope_with_log_volume_eV": null, "least_direct_gap_slope_with_log_volume_eV": null, "hydrostatic_bulk_modulus_GPa": 36.2}, "structure": {"cell": {"a": 4.377, "c": 17.277}, "sites": [["Ba", "2d", "1/3", "2/3", 0.1169], ["Bi", "2c", 0, 0, 0.3412], ["Se", "1a", 0, 0, 0], ["Se", "2d", "1/3", "2/3", 0.4234], ["Se", "2d", "1/3", "2/3", 0.7673]], "relaxed_in": "r²SCAN+rVV10", "starting_structure": "a calculated one from the Open Quantum Materials Database"}, "ground_state": {"method": "r²SCAN+rVV10", "program": "dft", "energy_above_hull_meV_per_atom": 97, "band_gap_eV": 0.76, "band_gap_with_spin_orbit_eV": 0.25, "magnetic_order": "none"}, "notes_on_the_results": {"notes": ["With 2% less and more volume (steps of 0.02 in ln V), and the shape and atoms relaxed, the pressure changes by +0.81 and −0.64 GPa, which is a bulk modulus of 36.2 GPa. Each 1% of volume changes a by 0.24% and c by 0.53%.", "The r²SCAN+rVV10 gap changes by −24 meV when squeezed and by +43 meV when stretched. Those make no single slope. The squeezed side alone gives a dE/d ln V of 1.21 eV and the stretched side 2.17, and neither counts as a result.", "The least direct gap changes by −24 meV when squeezed and by +43 meV when stretched. Those make no single slope. The squeezed side alone gives a dE/d ln V of 1.21 eV and the stretched side 2.17, and neither counts as a result.", "Spin–orbit coupling more than halves the gap in r²SCAN+rVV10, so these values, which leave it out, may be far off."]}, "run_times": {"this_property": ["r²SCAN+rVV10 relaxation in a fixed cell, 7 runs (9 atoms, 225 k-points): from 9 s (3 steps) to 17 s (6 steps) on 16 vCPUs (AMD EPYC), summing to 89 s.", "r²SCAN+rVV10 single point with band energies, 3 runs (9 atoms, 98 k-points, bands at 26 k-points): 13 s each on 4 vCPUs (AMD EPYC), summing to 39 s.", "Together these used 26 vCPU-minutes."]}}